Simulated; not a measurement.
{"formula": "Ag6SbO6", "space_group": "P-31c", "property": "relaxed structure and formation energy", "method": {"name": "r²SCAN", "program": "dft", "known_error": "On oxides and halides in our tests, it missed measured formation enthalpies by 0.07 eV per atom and volumes by 1% on average. Its competing phases and elements may have used any of our builds. Put on one zero, their energies agreed within 0.13 meV per atom in nine of ten, but about one magnetic run in fifty ended in another state."}, "notes": ["A learned potential took the relaxation's first steps, and DFT finished it. No distortion of lower symmetry was looked for, except any that an order of spins or orbitals brings, so the crystal may be unstable against one.", "The values with spin–orbit coupling rest on a further run, with no atom moved and the spins started along c. All the others leave it out.", "The hull is built from a list of measured and predicted phases of these elements, in the same method. Most of those were relaxed by a learned potential and then loosely by DFT, which in a few left the potential's cell as it was.", "In our tests the cohesive energies of 22 transition metals missed by 0.4 eV per atom on average, and a compound carries its elements' errors in proportion.", "The states at the Fermi level are averaged over about 0.1 eV.", "A label such as Ag1 counts that element's sites, in the structure's order.", "The formation energy is relative to fcc Ag, rhombohedral Sb and O₂ molecules.", "Our list of phases has no other structure of this formula, so none was compared.", "Without a U, r²SCAN can turn an insulating oxide or halide with moments into a metal.", "r²SCAN can give a metal moments that are too large, or that the real one lacks, and can choose the wrong order."], "caution": "Some of these results are doubtful; see the notes after them.", "structure": {"cell": {"a": 5.872, "c": 12.334}, "sites": [["Ag", "2c", "1/3", "2/3", 0.25], ["Ag", "4e", 0, 0, 0.1188], ["Ag", "6g", 0.5, 0, 0], ["Sb", "2d", "2/3", "1/3", 0.25], ["O", "12i", 0.0412, 0.3958, 0.6583]], "relaxed_in": "r²SCAN", "before_relaxation": {"source": "a guess, made by putting other elements into another crystal's structure, and relaxing or resizing it with learned potentials", "space_group": "P-31c", "cell": {"a": 5.916, "c": 12.299}, "sites": [["Ag", "2c", "1/3", "2/3", 0.25], ["Ag", "4e", 0, 0, 0.1257], ["Ag", "6g", 0.5, 0, 0], ["Sb", "2d", "2/3", "1/3", 0.25], ["O", "12i", 0.0462, 0.3951, 0.6579]]}}, "values": {"formation_energy_eV_per_atom": -0.544, "energy_above_hull_meV_per_atom": 0, "cohesive_energy_eV_per_atom": 3.37, "band_gap_eV": 0.0, "states_at_fermi_level_per_eV_per_atom": 0.34, "unenhanced_sommerfeld_coefficient_mJ_per_K2_per_mol_of_atoms": 0.8, "density_g_per_cm3": 7.8, "volume_Å3_per_atom": 14.17, "magnetic_order": "ferromagnetic", "kind_of_order_is_decided_in_this_method": false, "net_moment_μB_per_formula_unit": 0.99, "formation_energy_with_spin_orbit_eV_per_atom": -0.54, "band_gap_with_spin_orbit_eV": 0.0, "states_at_fermi_level_with_spin_orbit_per_eV_per_atom": 0.35, "dimensions_of_bonding": 3, "is_polar": false, "nearest_neighbours_Å": {"Sb–O": 2.01, "Ag–O": 2.1}, "neighbours": {"Ag1": "6 O at 2.33 Å [AgO₆ octahedron, angles 71 to 98°]", "Ag2": "3 O at 2.27 Å and 1 Ag at 2.93 Å [AgO₃, with angles of 116°]", "Ag3": "2 O at 2.10 Å (180° apart) and 4 Ag at 2.94 Å", "Sb": "6 O at 2.01 Å [SbO₆ octahedron, angles 84 to 93°]", "O": "1 Sb at 2.01 Å and 3 Ag (1 at 2.10, 1 at 2.27 and 1 at 2.33 Å)"}, "shortest_distances_of_other_pairs_Å": {"Ag–Sb": 3.39}, "lowest_mixture_of_other_formulas": [{"formula": "Ag2O", "space_group": "Pn-3m", "share_of_atoms": 0.462, "formation_energy_eV_per_atom": -0.148, "structure_is_from": "the Materials Project"}, {"formula": "AgSbO3", "space_group": "Fd-3m", "share_of_atoms": 0.385, "formation_energy_eV_per_atom": -1.151, "structure_is_from": "the Materials Project"}, {"formula": "AgO", "space_group": "P2_1/c", "share_of_atoms": 0.154, "formation_energy_eV_per_atom": -0.156, "structure_is_from": "the Materials Project"}], "energy_above_that_mixture_meV_per_atom": -9}, "notes_on_the_results": {"notes": ["Through its 6 O, Ag1 shares edges with 3 Sb, and corners with 12 Ag (Ag–O–Ag 105 to 110°). Through its 3 O, Ag2 shares corners with 6 Ag (Ag–O–Ag 97 to 110°) and 3 Sb. Through its 2 O, Ag3 shares corners with 4 Ag (Ag–O–Ag 97 to 105°) and 2 Sb. Through its 6 O, Sb shares edges with 3 Ag, and corners with 12 Ag.", "The relaxed crystal is itself among the listed phases, one built by analogy with a form of Ag₅HgSbO₆.", "The magnetic order is undecided, since the lowest states are too close to rank with confidence.", "The Ag ions lie on a symmetry axis and, by a rough count from the net moment, may have their d level partly filled. Uniform strains that split it led to no clearly lower state, but no run started from a Jahn–Teller distortion that alternates from ion to ion. So r²SCAN could have missed a gap that needs such a distortion, or an order of the orbitals or charges."]}, "run_times": {"relaxation_and_ground_state": ["The learned potential PET-MAD, first guess at the structure, which DFT may not use (26 atoms): 13 s on 4 vCPUs (Intel Xeon).", "r²SCAN single point, 3 runs (26 atoms): from 18 s (75 k-points, light settings) to 28 s (48 k-points, spin-polarised, light settings) on 4 vCPUs (Intel Xeon), summing to 74 s.", "r²SCAN single point, 21 runs (spin-polarised): from 5 s (26 atoms, 75 k-points, light settings) to 99 s (52 atoms, 54 k-points, light settings) on 16 vCPUs, summing to 8.9 min.", "r²SCAN relaxation (26 atoms, 147 k-points, spin-polarised, 6 steps): 18 s on 16 vCPUs (AMD EPYC).", "r²SCAN single point with band energies, 2 runs (26 atoms, 324 k-points, spin-polarised): 19 s (bands at 3 k-points) and 29 s (bands at 98 k-points) on 16 vCPUs (AMD EPYC).", "r²SCAN single point with density of states (26 atoms, 75 k-points, 600-point k-mesh for the density of states, spin-polarised): 19 s on 16 vCPUs (AMD EPYC).", "r²SCAN+SOC single point with density of states (26 atoms, 75 k-points, 600-point k-mesh for the density of states): 60 s on 16 vCPUs (AMD EPYC).", "Together these used 3.1 vCPU-hours."]}}